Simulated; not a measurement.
{"formula": "Pd4Pt4Zn", "space_group": "I4/mmm", "property": "Bader charges", "method": {"name": "r²SCAN, with Bader's analysis of the density", "program": "our DFT code", "known_error": "In our tests on over 100 crystals, our DFT code's and VASP's mean charges of an element differed by 0.01 e in the median, and by about 0.3 e at most, in perchlorates, where our DFT code's match a calculation with all the electrons."}, "notes": ["A Bader charge is not an oxidation state: in a salt it's usually smaller, and in an alloy it also counts how the atoms share the space.", "Our own script averages the atoms' charges, and gives any maximum of the density on a bond between two like atoms of a non-metal or metalloid to those atoms.", "Electrons between the atoms, as in an electride, count as an atom's unless the density has a maximum there.", "The values leave out spin–orbit coupling."], "structure": {"cell": {"a": 8.24, "c": 3.95}, "sites": [["Pd", "8i", 0.3292, 0, 0], ["Pt", "8h", 0.3359, 0.3359, 0], ["Zn", "2a", 0, 0, 0]], "relaxed_in": "r²SCAN", "starting_structure": "a calculated one from the Alexandria database"}, "values": {"mean_charges_e": {"Pd": 0.03, "Pt": -0.22, "Zn": 0.76}, "mean_basin_volumes_Å3": {"Pd": 14.5, "Pt": 16.5, "Zn": 10.0}}, "ground_state": {"method": "r²SCAN", "program": "our DFT code", "energy_above_hull_meV_per_atom": 23, "magnetic_order": "none"}, "run_times": {"this_property": ["Our DFT code, r²SCAN single point with Bader charges (9 atoms, 648 k-points): 31 s on 4 vCPUs (Intel Xeon)."]}}